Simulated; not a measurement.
{"formula": "Ca3N2", "space_group": "R-3c", "property": "point defect", "of": {"defect": "Mg on Ca's site"}, "method": {"name": "r²SCAN supercell at one k-point, searched from several starting structures in PBEsol, relaxed in VASP, given its energies by single points in our DFT code, corrected for its size, and set against HSE06's band edges", "program": "VASP 6.6.1 for the supercells' structures, with our DFT code for their energies, our DFT code for the band edges and the permittivity, and pydefect 0.10.1 for the correction", "known_error": "This sort of defect wasn't checked systematically, but donors' levels deeper than 0.1 eV were 0.4 eV from measured ones on average, and anion vacancies' 0.6 eV; formation energies were 0.5 eV off for Schottky and Frenkel pairs, nearly all in halides, and a like calculation of neutral oxygen vacancies was 0.8 eV off. All those tests but the oxygen vacancies' had VASP's energies for the supercells, and not our DFT code's. The cells weren't relaxed again in our DFT code, which would usually change the energies only slightly."}, "notes": ["Charges from +4 to −2 were calculated, in a supercell of 60 atoms whose images lie 10.9 Å apart. There, at one mean-value k-point, away from Γ, VASP relaxed 23 defect structures with PBEsol, and then, with r²SCAN, the best at each charge that the defect held. A relaxation stops, often at its first step in the second functional, once it is predicted to gain under 4 meV more in the first or 8 meV in the second, and that gain is counted. One that runs out of steps may have up to 50 meV left. The size correction (after Kumagai and Oba) uses a static permittivity of 13 to 20 by axis.", "N₂ is taken as no richer than at 1000 K and 1 bar, and all else is at 0 K.", "An electron that might trap itself beside it wasn't sought. This Mg has no valence electron left to give once the defect's charge is 0, so at +2 the further holes are on the host's atoms. Only the nearest neighbours are listed, so longer bonds may be left out.", "The remaining notes are on the crystal's structure and ground state.", "A real form can lie above another if it is made at high pressure or temperature. DFT can also misrank two forms, as r²SCAN puts rutile above anatase, and hcp Co above bcc.", "The gap in r²SCAN is typically 20 to 30% too narrow, by our tests."], "caution": "The crystal's structure or ground state is in some doubt; see the notes after the results.", "structure": {"cell": {"a": 6.162, "c": 16.507}, "sites": [["Ca", "18e", 0.2991, 0, 0.25], ["N", "12c", 0, 0, 0.1461]], "relaxed_in": "r²SCAN", "starting_structure": "a calculated one from the Materials Project"}, "values": {"host_band_gap_eV": 1.72, "stable_charges": null, "transition_levels": [{"charges": "+2/0", "above_valence_band_eV": null, "below_conduction_band_eV": null}], "formation_energy_with_fermi_level_at_valence_band_top_eV": {"+2": null, "0": 0.66}, "formation_energy_with_fermi_level_in_mid_gap_eV": null, "growth_for_these_energies": {"favours_the_defect": "most", "chemical_potentials_from_elements_at_0_K_eV": {"Mg": -0.82, "Ca": -0.7}, "in_equilibrium_with": ["solid CaMg₂N₂ from the Materials Project"]}}, "ground_state": {"method": "r²SCAN", "program": "our DFT code", "energy_above_hull_meV_per_atom": 17, "magnetic_order": "none"}, "notes_on_the_results": {"notes": ["Aligned by the mean electrostatic potential, HSE06's valence-band top lies 0.50 eV below r²SCAN's, and its conduction-band bottom 0.01 eV above r²SCAN's, whose gap is 1.21 eV with the supercell's settings. Unless it is said below, a deep level stays put while those edges move, so its depth changes by that edge's shift.", "The formation energies and levels are from single points in our DFT code with r²SCAN, at the same k-point, on the structures that VASP relaxed: the perfect cell's and the defect's at charges of +4, +3, +2, +1 and 0, and also as the trapped hole distorts it. The elements' energies are our DFT code's too, as the chemical potentials are. The structures, the spins, the orbitals that decide which states count and the relaxation that follows a capture are VASP's. So are r²SCAN's own gap and band edges above.", "At a charge of 0, it has 4 N at 2.19 to 2.45 Å, where Ca had 4 N at 2.40 to 2.52 Å. At a charge of +2, it has 4 N at 2.04 to 2.15 Å, where Ca had 4 N at 2.40 to 2.52 Å, and lies 0.5 Å off the site, and 2 N atoms have moved 1.3 Å towards the defect's site, and two N have formed a bond of 1.50 Å.", "The following capture's numbers are only for information, and aren't settled, since one of its two states is never stable. At a charge of +1 the defect can capture an electron from the conduction-band bottom, which frees 1.53 eV. The atoms then move, by 1.3 amu^½ Å in mass-weighted distance, and give 0.35 eV to phonons, so the emission peaks at 1.17 eV. Of that relaxation, 0.18 eV is the correction for the cell's size, mostly for the ions' polarisation beyond it. The motion and its forces are only those within the cell. By the forces that set off that motion, the phonons' mean energy is 46 meV, and so the Huang–Rhys factor is 7.7. That makes the band 0.30 eV wide at half its height in the cold, and 0.36 eV at 300 K. The two states' parabolas cross 0.98 eV up, which is the classical barrier to capture without light. Any error in HSE06's gap passes into these energies. This capture is at the level (+1/0), 0.19 eV above the valence-band top and 1.53 eV below the conduction-band bottom. That isn't among the levels above, since the state at a charge of +1 didn't come out stable. In that state the hole traps itself. It is shared by two N, which close from 3.45 to 3.27 Å and hold 34% and 29% of its orbital.", "These further numbers aren't settled. A state at a charge of +3 isn't counted, since this method can't put a further, loosely held hole on the same footing as the trapped first one. With the Fermi level at (+2/0), the uncounted state at a charge of +3 lies 0.21 eV below the two that cross there. That leaves the list of stable charges and the level (+2/0) unsettled.", "With the Fermi level at the valence-band top, the formation energy is 0.47 eV at a charge of +1. By these runs that charge is never stable.", "With two or more holes, this defect may have a lower structure than the search found, since the atoms around it can then bond or move in more ways than were tried. So the values that this is likeliest to change aren't given, and the others are for the structures that were found.", "The remaining notes are on the crystal's structure and ground state.", "The crystal lies 17 meV per atom above another structure of this formula, one from the Materials Project in space group Ia-3."]}, "run_times": {"this_property": ["Our DFT code, r²SCAN single point (10 atoms, 4×4×4 k-mesh): 5 s on 4 vCPUs (Intel Xeon 6975P-C).", "Our DFT code, HSE06 single point with band energies (10 atoms, 108 k-points, bands at 1 k-point): 48 s on 16 vCPUs (Intel Xeon).", "Our DFT code, r²SCAN single point with band energies (10 atoms, 100 k-points, bands at 4 k-points): 6 s on 4 vCPUs (Intel Xeon).", "Our DFT code, r²SCAN DFPT Γ-point phonons, permittivity and Born charges with their ground state (10 atoms, 5×5×5 k-mesh, further k-points of its own for the field's response): 27 s on 16 vCPUs (AMD EPYC).", "pydefect, finite-size charge corrections, 28 runs: 2 to 4 s each on 4 vCPUs, summing to 68 s.", "Our DFT code, r²SCAN single point, 7 runs (60 atoms, 1 k-point): from 20 s to 52 s (spin-polarised, charged cell) on 4 vCPUs (Intel Xeon), summing to 4.0 min.", "Our DFT code, r²SCAN single point with band energies (10 atoms, 100 k-points, bands at 16 k-points): 8 s on 4 vCPUs (Intel Xeon).", "Its runs, timed or not, include those on the perfect crystal, and any on an element, but not those behind its hull of competing phases."]}}